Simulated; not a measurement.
{"formula": "LiSrPd", "space_group": "P4/nmm", "property": "optical response and colour of a metal", "method": {"name": "r²SCAN", "program": "dft", "known_error": "In our tests on 21 metals, its reflectance near 633 nm missed the measured one by 4 percentage points in the median, but by 19 to 28 in copper, TiN and AuAl₂, and in an earlier test by 38 in VN."}, "notes": ["The spectrum is that of independent particles, without local fields or spin–orbit coupling. The free electrons' damping isn't calculated, but taken as 0.1 eV. The transitions between bands are smeared by 0.1 eV, and their lifetimes, which would smooth peaks and dips, are left out.", "A reflectance is a flat surface's at normal incidence, and the colour is that of its mirror reflection in daylight. They and ε are means over polarisations. The film is free-standing and has that mean ε, and the sunlight is AM1.5G. The sphere is far smaller than the wavelength, and a value for a range is a mean over photon energy. The dip is the lowest clear local minimum from 390 to 750 nm, and its place is only rough.", "The lowest plasmon is taken as the first energy at which ε₁ rises through zero with an ε₂ under 2, or under 5 if that zero is sharp. The strongest peak of energy loss can lie far higher."], "values": {"unscreened_plasma_energy_of_free_electrons_eV": 3.86, "polarisation_of_plasmon_and_onset": "none, as they are those of the mean ε", "lowest_plasmon_eV": 7.07, "interband_onset_eV": null, "reflectance_percent": {"450 nm": 46, "550 nm": 44, "633 nm": 51, "650 nm": 52}, "permittivity_at_633_nm": {"ε1": -3.0, "ε2": 11}, "dip_in_reflectance": {"wavelength_nm": 560, "reflectance_percent": 43}, "interband_ε2": {"0.5 eV": 29, "0.75 eV": 20, "1 eV": 23, "1.25 eV": 16, "1.5 eV": 15, "2 eV": 9.9, "3 eV": 8.2, "5 eV": 3.3}, "plasmonic_quality_−ε1/ε2_at_633_nm": 0.29, "colour_CIELAB": {"L*": 73, "a*": 4, "b*": -1, "C*": 4}, "sunlight_absorbed_by_an_opaque_piece_percent": 46, "daylight_through_a_10_nm_film_percent": 40, "width_of_hyperbolic_range_eV": 0.0, "absorption_of_a_small_sphere_in_water_um2_per_um3": {"400 to 700 nm": 27, "700 to 1350 nm": 8.5}, "mean_interband_ε2_from_800_to_2500_nm": 20}, "structure": {"origin_choice": 2, "cell": {"a": 4.28, "c": 7.748}, "sites": [["Li", "2a", 0.75, 0.25, 0], ["Sr", "2c", 0.25, 0.25, 0.3326], ["Pd", "2c", 0.25, 0.25, 0.7749]], "relaxed_in": "r²SCAN", "starting_structure": "a calculated one from the Open Quantum Materials Database"}, "ground_state": {"method": "r²SCAN", "program": "dft", "energy_above_hull_meV_per_atom": 0, "magnetic_order": "none"}, "notes_on_the_results": {"notes": ["The free electrons' plasma energy is 3.86 eV (3.9 across c and 3.8 along c). With the transitions between bands, the lowest plasmon lies at 7.07 eV, where the mean ε₁ rises through zero and ε₂, with the free electrons' part, is 1.0. By axis, the lowest plasmons are: 7.04 eV (a zero at 1.34 eV is too damped) across c and 7.12 eV along c.", "The mean ε₂ of the transitions between bands is already over 1 at 0.3 eV, the lowest energy that is looked at, so no onset is given. A clear window, in which it stays under 1 just above the plasmon, is looked for only where the plasmon lies under 5 eV.", "At 633 nm, depending on the polarisation, it reflects 48% across c and 57% along c, a contrast of 9 points.", "The absorption of a small sphere of it in water has no strong, clear peak between 0.5 and 5 eV, but rises to 145 μm² per μm³ by 5 eV. The sphere's plasmon needs ε₁ near −3.5 and a small ε₂.", "From 1.34 eV to 1.45 eV, ε₁ is negative for one polarisation and positive for another, and that is the widest of several such stretches. But to count as hyperbolic it has to be larger in size than ε₂ in both, and no such range is 0.05 eV wide. Within that stretch it comes nearest at 1.40 eV, where ε is 0.62 + 17i across c and −12 + 12i along c."]}, "run_times": {"this_property": ["r²SCAN single point with independent-particle optics (6 atoms, 392 k-points, 196-point k-mesh for the optics, 93 bands, k·p interpolation between the k-points): 86 s on 4 vCPUs (Intel Xeon)."]}}